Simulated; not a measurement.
{"series": "Wet etching of Sn(OH)₃–OSn(OH)₃, with no further water molecules", "what_changes": "the etchant", "about": "These values are gathered from the members' own records, and the series may have further members that aren't given here. A pair of members is compared in the methods that have both. The methods disagree on it if two put it in opposite orders, each by more than any stated margin, and it's otherwise too close to tell if one is within that margin. Signs are counted likewise. A percentage is null where the mean size is within the margin. Agreement between methods doesn't show that they're right.", "quantities": [{"quantity": "the free-energy barrier at 25 °C, in kJ/mol, as the largest rise from the separate reactants, their complex or an intermediate", "methods_and_checks": ["Each cluster is a free molecule, whose name gives the bond that breaks after a dash, or as atoms 1 and 2 of its SMILES, and one step's rate isn't a film's etch rate. The functionals' values are def2-TZVPD single points by PySCF 2.15.1, in SMD water unless another continuum is named, on B3LYP-D4's structures, which a learned potential proposed, and with B3LYP-D4's vibrations. Any CCSD(T) is Psi4 1.11's DLPNO, with MP2's correction to the basis limit and ωB97M-V's solvation. The separate reactants are the cluster alone, and the etchant with its waters, each at 1 mol/L but for water, which is pure. Every method's barrier is along the path whose top is the lowest found by ωB97M-V, though it may start from a minimum beside that path, and every method's highest free energy is on that same path, which needn't be the lowest by the other methods. These calculations missed their check against measurements. ωB97M-V's barriers are 13 kJ/mol (17%) off on average for molecules in water, and order 49 of 53 clearly different pairs rightly, but its differences are about as far off as the measured ones are large. Against films' etch rates it's 27 kJ/mol (30%) off for Si, Ge and their compounds, and 44 (54%) too low for metals' oxides. It orders only 24 of 35 clear pairs of films rightly, and wrongly makes nitride faster than silica in dilute HF, and Ge slower than Si in H₂O₂.", "A metal starts with at most four neighbours here, fewer than it has in many solids, and so may react far more easily than its film. Its levels include its uptake of water, which is taken to be fast, so they aren't like for like with a nonmetal's. It can take up only the case's own few waters, which it shares with any second metal, so it may still have too few.", {"for": ["OH⁻", "H₃O⁺ (hydrolysis)", "F⁻", "HF₂⁻"], "about": "The continuum alone hydrates a small ion too weakly, so with few waters the separate reactants lie too high, by tens of kJ/mol where there are none, and the levels above them are too low. The barrier can still be much higher, with so little water to carry a proton or hydrate the group that leaves."}, {"for": ["OH⁻", "H₃O⁺ (hydrolysis)"], "about": "Water's own path also runs in such a bath, so a barrier above water's doesn't mean that this etchant slows the step."}], "members": [{"member": "water", "note": "Hydrolysis.", "ωB97M-V": 36.4, "PBE0-D3(BJ)": 32.7, "r²SCAN-D4": 37.2, "LC-ωPBE-D3(BJ)": 37.2, "ωB97M-V in C-PCM": 45.9}, {"member": "OH⁻", "note": "Hydrolysis.", "ωB97M-V": 98.9, "PBE0-D3(BJ)": 91.2, "r²SCAN-D4": 96.1, "LC-ωPBE-D3(BJ)": 101.1, "ωB97M-V in C-PCM": 112.0}, {"member": "H₃O⁺ (hydrolysis)", "note": "Hydrolysis.", "ωB97M-V": 50.7, "PBE0-D3(BJ)": 44.6, "r²SCAN-D4": 47.7, "LC-ωPBE-D3(BJ)": 50.9, "ωB97M-V in C-PCM": 68.9}, {"member": "HF", "note": "Binding first.", "ωB97M-V": 66.4, "PBE0-D3(BJ)": 59.8, "r²SCAN-D4": 56.9, "LC-ωPBE-D3(BJ)": 64.3, "ωB97M-V in C-PCM": 66.5}, {"member": "F⁻", "note": "Binding first.", "ωB97M-V": 111.1, "PBE0-D3(BJ)": 101.2, "r²SCAN-D4": 104.6, "LC-ωPBE-D3(BJ)": 111.7, "ωB97M-V in C-PCM": 119.2}, {"member": "HF₂⁻", "note": "Binding first.", "ωB97M-V": 52.7, "PBE0-D3(BJ)": 44.6, "r²SCAN-D4": 42.1, "LC-ωPBE-D3(BJ)": 49.2, "ωB97M-V in C-PCM": 49.9}, {"member": "H₃PO₄", "note": "Binding first.", "ωB97M-V": 44.5, "PBE0-D3(BJ)": 44.4, "r²SCAN-D4": 43.9, "LC-ωPBE-D3(BJ)": 47.8, "ωB97M-V in C-PCM": 67.3}], "agreement": {"margin": 4.0, "all methods": {"on_each_member's_sign": {"agree": 7, "disagree": 0}, "on_each_pair's_order": {"agree": 15, "disagree": 1, "too_close_to_tell": 5}}, "PBE0-D3(BJ) against ωB97M-V": {"on_each_member's_sign": {"agree": 7, "disagree": 0}, "on_each_pair's_order": {"agree": 18, "disagree": 0, "too_close_to_tell": 3}, "mean_difference": -6.03, "mean_absolute_difference_as_percent_of_the_mean_size": 9.2, "mean_absolute_difference_in_changes_between_members_as_percent_of_their_mean_size": 11.4}, "r²SCAN-D4 against ωB97M-V": {"on_each_member's_sign": {"agree": 7, "disagree": 0}, "on_each_pair's_order": {"agree": 18, "disagree": 0, "too_close_to_tell": 3}, "mean_difference": -4.6, "mean_absolute_difference_as_percent_of_the_mean_size": 7.3, "mean_absolute_difference_in_changes_between_members_as_percent_of_their_mean_size": 16.0}, "LC-ωPBE-D3(BJ) against ωB97M-V": {"on_each_member's_sign": {"agree": 7, "disagree": 0}, "on_each_pair's_order": {"agree": 18, "disagree": 0, "too_close_to_tell": 3}, "mean_difference": 0.214, "mean_absolute_difference_as_percent_of_the_mean_size": 2.8, "mean_absolute_difference_in_changes_between_members_as_percent_of_their_mean_size": 8.5}, "ωB97M-V in C-PCM against ωB97M-V": {"on_each_member's_sign": {"agree": 7, "disagree": 0}, "on_each_pair's_order": {"agree": 15, "disagree": 1, "too_close_to_tell": 5}, "mean_difference": 9.86, "mean_absolute_difference_as_percent_of_the_mean_size": 16.2, "mean_absolute_difference_in_changes_between_members_as_percent_of_their_mean_size": 33.8}}}, {"quantity": "the path's highest free energy above the separate reactants at 25 °C, in kJ/mol", "methods_and_checks": ["Each cluster is a free molecule, whose name gives the bond that breaks after a dash, or as atoms 1 and 2 of its SMILES, and one step's rate isn't a film's etch rate. The functionals' values are def2-TZVPD single points by PySCF 2.15.1, in SMD water unless another continuum is named, on B3LYP-D4's structures, which a learned potential proposed, and with B3LYP-D4's vibrations. Any CCSD(T) is Psi4 1.11's DLPNO, with MP2's correction to the basis limit and ωB97M-V's solvation. The separate reactants are the cluster alone, and the etchant with its waters, each at 1 mol/L but for water, which is pure. Every method's barrier is along the path whose top is the lowest found by ωB97M-V, though it may start from a minimum beside that path, and every method's highest free energy is on that same path, which needn't be the lowest by the other methods. These calculations missed their check against measurements. ωB97M-V's barriers are 13 kJ/mol (17%) off on average for molecules in water, and order 49 of 53 clearly different pairs rightly, but its differences are about as far off as the measured ones are large. Against films' etch rates it's 27 kJ/mol (30%) off for Si, Ge and their compounds, and 44 (54%) too low for metals' oxides. It orders only 24 of 35 clear pairs of films rightly, and wrongly makes nitride faster than silica in dilute HF, and Ge slower than Si in H₂O₂.", "A metal starts with at most four neighbours here, fewer than it has in many solids, and so may react far more easily than its film. Its levels include its uptake of water, which is taken to be fast, so they aren't like for like with a nonmetal's. It can take up only the case's own few waters, which it shares with any second metal, so it may still have too few.", {"for": ["OH⁻", "H₃O⁺ (hydrolysis)", "F⁻", "HF₂⁻"], "about": "The continuum alone hydrates a small ion too weakly, so with few waters the separate reactants lie too high, by tens of kJ/mol where there are none, and the levels above them are too low. The barrier can still be much higher, with so little water to carry a proton or hydrate the group that leaves."}, {"for": ["OH⁻", "H₃O⁺ (hydrolysis)"], "about": "Water's own path also runs in such a bath, so a barrier above water's doesn't mean that this etchant slows the step."}], "members": [{"member": "water", "ωB97M-V": 22.9, "PBE0-D3(BJ)": 22.4, "r²SCAN-D4": 18.6, "LC-ωPBE-D3(BJ)": 26.4, "ωB97M-V in C-PCM": 27.6}, {"member": "OH⁻", "ωB97M-V": -23.8, "PBE0-D3(BJ)": -27.7, "r²SCAN-D4": -36.5, "LC-ωPBE-D3(BJ)": -17.5, "ωB97M-V in C-PCM": -52.6}, {"member": "H₃O⁺ (hydrolysis)", "ωB97M-V": -9.8, "PBE0-D3(BJ)": -16.1, "r²SCAN-D4": -15.3, "LC-ωPBE-D3(BJ)": -10.4, "ωB97M-V in C-PCM": -4.4}, {"member": "HF", "ωB97M-V": 13.5, "PBE0-D3(BJ)": 11.3, "r²SCAN-D4": -3.1, "LC-ωPBE-D3(BJ)": 12.0, "ωB97M-V in C-PCM": 11.3}, {"member": "F⁻", "ωB97M-V": -5.5, "PBE0-D3(BJ)": -10.1, "r²SCAN-D4": -23.8, "LC-ωPBE-D3(BJ)": 2.3, "ωB97M-V in C-PCM": -11.2}, {"member": "HF₂⁻", "ωB97M-V": -9.4, "PBE0-D3(BJ)": -6.2, "r²SCAN-D4": -17.5, "LC-ωPBE-D3(BJ)": -1.7, "ωB97M-V in C-PCM": -14.6}, {"member": "H₃PO₄", "ωB97M-V": -7.2, "PBE0-D3(BJ)": -6.9, "r²SCAN-D4": -13.4, "LC-ωPBE-D3(BJ)": -7.9, "ωB97M-V in C-PCM": 16.2}], "agreement": {"margin": 4.0, "all methods": {"on_each_member's_sign": {"agree": 3, "disagree": 1, "too_close_to_tell": 3}, "on_each_pair's_order": {"agree": 14, "disagree": 5, "too_close_to_tell": 2}}, "PBE0-D3(BJ) against ωB97M-V": {"on_each_member's_sign": {"agree": 7, "disagree": 0}, "on_each_pair's_order": {"agree": 16, "disagree": 0, "too_close_to_tell": 5}, "mean_difference": -2.0, "mean_absolute_difference_as_percent_of_the_mean_size": 22.8, "mean_absolute_difference_in_changes_between_members_as_percent_of_their_mean_size": 21.9}, "r²SCAN-D4 against ωB97M-V": {"on_each_member's_sign": {"agree": 6, "disagree": 0, "too_close_to_tell": 1}, "on_each_pair's_order": {"agree": 15, "disagree": 1, "too_close_to_tell": 5}, "mean_difference": -10.2, "mean_absolute_difference_as_percent_of_the_mean_size": 77.9, "mean_absolute_difference_in_changes_between_members_as_percent_of_their_mean_size": 37.1}, "LC-ωPBE-D3(BJ) against ωB97M-V": {"on_each_member's_sign": {"agree": 5, "disagree": 0, "too_close_to_tell": 2}, "on_each_pair's_order": {"agree": 16, "disagree": 0, "too_close_to_tell": 5}, "mean_difference": 3.21, "mean_absolute_difference_as_percent_of_the_mean_size": 30.5, "mean_absolute_difference_in_changes_between_members_as_percent_of_their_mean_size": 27.1}, "ωB97M-V in C-PCM against ωB97M-V": {"on_each_member's_sign": {"agree": 6, "disagree": 1}, "on_each_pair's_order": {"agree": 14, "disagree": 2, "too_close_to_tell": 5}, "mean_difference": -1.2, "mean_absolute_difference_as_percent_of_the_mean_size": 81.9, "mean_absolute_difference_in_changes_between_members_as_percent_of_their_mean_size": 99.0}}}, {"quantity": "the free energy of the whole reaction with the neutral reagent, between separate molecules with no explicit water at 25 °C, in kJ/mol", "methods_and_checks": ["Each cluster is a free molecule, whose name gives the bond that breaks after a dash, or as atoms 1 and 2 of its SMILES, and one step's rate isn't a film's etch rate. The functionals' values are def2-TZVPD single points by PySCF 2.15.1, in SMD water unless another continuum is named, on B3LYP-D4's structures, which a learned potential proposed, and with B3LYP-D4's vibrations. Any CCSD(T) is Psi4 1.11's DLPNO, with MP2's correction to the basis limit and ωB97M-V's solvation. The separate reactants are the cluster alone, and the etchant with its waters, each at 1 mol/L but for water, which is pure.", "Against eight measured equilibria, ωB97M-V's net reactions are 28 kJ/mol (109%) too favourable for the four in which HF replaces a borate's OH, and 6 (47%) off on average for the rest.", {"for": ["HF"], "about": "Against the NBS tables (Wagman et al., J. Phys. Chem. Ref. Data 11, Suppl. 2, 1982), ωB97M-V in SMD hydrates a lone HF 14 kJ/mol (43%) too weakly, and a water 4 kJ/mol (16%) too strongly, which by itself makes the side with HF too high."}], "members": [{"member": "water", "ωB97M-V": -12.3, "PBE0-D3(BJ)": -11.3, "r²SCAN-D4": -11.2, "LC-ωPBE-D3(BJ)": -11.4, "CCSD(T)": -8.0, "ωB97M-V in C-PCM": -9.2}, {"member": "HF", "ωB97M-V": -36.4, "PBE0-D3(BJ)": -34.4, "r²SCAN-D4": -37.4, "LC-ωPBE-D3(BJ)": -36.9, "CCSD(T)": -28.8, "ωB97M-V in C-PCM": -29.8}, {"member": "H₃PO₄", "ωB97M-V": -15.8, "PBE0-D3(BJ)": -16.9, "r²SCAN-D4": -14.6, "LC-ωPBE-D3(BJ)": -17.3, "CCSD(T)": -12.1, "ωB97M-V in C-PCM": -7.7}], "agreement": {"margin": 4.0, "all methods": {"on_each_member's_sign": {"agree": 3, "disagree": 0}, "on_each_pair's_order": {"agree": 2, "disagree": 0, "too_close_to_tell": 1}}, "PBE0-D3(BJ) against ωB97M-V": {"on_each_member's_sign": {"agree": 3, "disagree": 0}, "on_each_pair's_order": {"agree": 2, "disagree": 0, "too_close_to_tell": 1}, "mean_difference": 0.633, "mean_absolute_difference_as_percent_of_the_mean_size": 6.4, "mean_absolute_difference_in_changes_between_members_as_percent_of_their_mean_size": 12.9}, "r²SCAN-D4 against ωB97M-V": {"on_each_member's_sign": {"agree": 3, "disagree": 0}, "on_each_pair's_order": {"agree": 2, "disagree": 0, "too_close_to_tell": 1}, "mean_difference": 0.433, "mean_absolute_difference_as_percent_of_the_mean_size": 5.1, "mean_absolute_difference_in_changes_between_members_as_percent_of_their_mean_size": 9.1}, "LC-ωPBE-D3(BJ) against ωB97M-V": {"on_each_member's_sign": {"agree": 3, "disagree": 0}, "on_each_pair's_order": {"agree": 2, "disagree": 0, "too_close_to_tell": 1}, "mean_difference": -0.367, "mean_absolute_difference_as_percent_of_the_mean_size": 4.5, "mean_absolute_difference_in_changes_between_members_as_percent_of_their_mean_size": 10.0}, "CCSD(T) against ωB97M-V": {"on_each_member's_sign": {"agree": 3, "disagree": 0}, "on_each_pair's_order": {"agree": 2, "disagree": 0, "too_close_to_tell": 1}, "mean_difference": 5.2, "mean_absolute_difference_as_percent_of_the_mean_size": 24.2, "mean_absolute_difference_in_changes_between_members_as_percent_of_their_mean_size": 16.2}, "ωB97M-V in C-PCM against ωB97M-V": {"on_each_member's_sign": {"agree": 3, "disagree": 0}, "on_each_pair's_order": {"agree": 2, "disagree": 0, "too_close_to_tell": 1}, "mean_difference": 5.93, "mean_absolute_difference_as_percent_of_the_mean_size": 27.6, "mean_absolute_difference_in_changes_between_members_as_percent_of_their_mean_size": 20.7}}}]}